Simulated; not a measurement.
{"formula": "W2SeS3", "space_group": "Pm", "property": "point defect", "of": {"defect": "Se on S's site", "site": ["S", "1a", 0.5032, 0, 0.758]}, "method": {"name": "r²SCAN+rVV10 supercell at one k-point, searched from several starting structures in PBEsol, corrected for its size, and set against HSE06's band edges", "program": "VASP 6.6.1, with our DFT code for the band edges and the permittivity, and pydefect 0.10.1 for the correction", "known_error": "This sort of defect wasn't checked systematically, but donors' levels deeper than 0.1 eV were 0.4 eV from measured ones on average, and anion vacancies' 0.6 eV; formation energies were 0.5 eV off for Schottky and Frenkel pairs, nearly all in halides, and a like calculation of neutral oxygen vacancies was 0.8 eV off."}, "notes": ["Charges from +2 to −2 were calculated, in a supercell of 48 atoms whose images lie 9.7 Å apart. There, at one mean-value k-point, away from Γ, VASP relaxed 15 defect structures with PBEsol, and then, with r²SCAN+rVV10, the best at each charge that the defect held. A relaxation stops, often at its first step in the second functional, once it is predicted to gain under 4 meV more in the first or 8 meV in the second, and that gain is counted. One that runs out of steps may have up to 50 meV left. The size correction (after Kumagai and Oba) uses a static permittivity of 5.7 to 13.7 by axis. Of three sites it is on the one that is lowest at a charge of 0, by 0.00 and 0.03 eV in PBEsol. Its other charges were started only there, and on another site its levels may differ.", "An electron that might trap itself beside it wasn't sought. Only the nearest neighbours are listed, so longer bonds may be left out.", "The remaining notes are on the crystal's structure and ground state.", "The gap in r²SCAN+rVV10 is typically 20 to 30% too narrow, by our tests.", "With spin–orbit coupling a gap in r²SCAN+rVV10 is usually too narrow, so it needn't be nearer the real one than the gap without."], "caution": "The crystal's structure or ground state is in some doubt; see the notes after the results.", "structure": {"cell": {"a": 5.544, "b": 3.204, "c": 7.343, "beta": 120.31}, "sites": [["W", "1a", 0, 0, 0], ["W", "1b", 0.4943, 0.5, 0.9994], ["Se", "1a", 0.8442, 0, 0.2696], ["S", "1a", 0.5032, 0, 0.758], ["S", "1b", -0.0016, 0.5, 0.7539], ["S", "1b", 0.3274, 0.5, 0.2443]], "relaxed_in": "r²SCAN+rVV10", "starting_structure": "a calculated one from the Open Quantum Materials Database"}, "values": {"host_band_gap_eV": 1.54, "stable_charges": [0], "transition_levels": [], "formation_energy_with_fermi_level_at_valence_band_top_eV": {"0": 0.03}, "formation_energy_with_fermi_level_in_mid_gap_eV": 0.03, "growth_for_these_energies": {"favours_the_defect": "most", "chemical_potentials_from_elements_at_0_K_eV": {"Se": 0.0, "S": -0.45}, "in_equilibrium_with": ["solid WSe₂ from the Materials Project"]}}, "ground_state": {"method": "r²SCAN+rVV10", "program": "our DFT code", "energy_above_hull_meV_per_atom": 3, "magnetic_order": "none"}, "notes_on_the_results": {"notes": ["Aligned by the mean electrostatic potential, HSE06's valence-band top lies 0.22 eV below r²SCAN+rVV10's, and its conduction-band bottom 0.18 eV above r²SCAN+rVV10's, whose gap is 1.13 eV with the supercell's settings. These values leave out spin–orbit coupling, which narrows the ground state's gap by 0.13 eV. Unless it is said below, a deep level stays put while those edges move, so its depth changes by that edge's shift.", "The defect is neutral at every Fermi level, with no level in the gap.", "At a charge of 0, it has 3 W at 2.53 Å, where S had 3 W at 2.41 Å.", "These energies put the crystal 3 meV per atom above its competing phases of other formulas, which is within the functional's error, so it is taken as level with them, which narrows the chemical potentials' range or fixes them.", "The remaining notes are on the crystal's structure and ground state.", "The crystal's relaxation moved far from the starting structure."]}, "run_times": {"this_property": ["Our DFT code, r²SCAN single point, 2 runs (6 atoms): 7 s (72 k-points) and 13 s (320 k-points) on 4 vCPUs (AMD EPYC).", "Our DFT code, r²SCAN single point with band energies, 3 runs (6 atoms): from 6 s (180 k-points, bands at 4 k-points) to 18 s (72 k-points, bands at 165 k-points) on 4 vCPUs (AMD EPYC), summing to 33 s.", "Our DFT code, HSE06 single point with band energies (6 atoms, 144 k-points, bands at 3 k-points): 67 s on 16 vCPUs (AMD EPYC).", "Our DFT code, r²SCAN DFPT Γ-point phonons, permittivity and Born charges with their ground state (6 atoms, 140 k-points, further k-points of its own for the field's response): 30 s on 16 vCPUs (AMD EPYC).", "pydefect, finite-size charge corrections, 12 runs: 2 to 3 s each on 4 vCPUs (AMD EPYC), summing to 33 s.", "Its runs, timed or not, include those on the perfect crystal, and any on an element, but not those behind its hull of competing phases."]}}